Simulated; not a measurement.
{"formula": "CsCrSe3", "space_group": "P-1", "property": "refractive index and optical absorption", "method": {"name": "r²SCAN+rVV10 by independent particles, moved to HSE06's gap, without excitons, local fields, phonons or spin–orbit coupling", "program": "dft", "known_error": "We have no test on magnets, and in our tests on 54 other crystals with direct gaps over 1.2 eV, it missed the refractive index measured below the gap by 3% on average."}, "notes": ["In a magnet one shift for all transitions is crude, and those within an ion's own shell, which colour many such crystals, are missing.", "HSE06 can open a false gap in a magnetic chalcogenide, pnictide or intermetallic compound of V, Cr, Fe, Co or Ni that is really a metal, or make a real gap far too wide: in one of our tests three times the measured one.", "The onsets share the error of HSE06's gap. In our tests on 44 magnetic insulators of 3d metals, HSE06 missed the measured gap, mostly an edge of absorption, by 0.7 eV on average, and was usually too wide.", "The remaining notes are on the crystal's structure and ground state.", "Without a U, the gap in r²SCAN+rVV10 of a compound with moments on an open d shell can be several times too narrow.", "r²SCAN+rVV10 can choose the wrong magnetic order, or give one to a crystal that really has none."], "values": {"refractive_index_at_long_wavelengths": 2.94, "electronic_permittivity": 8.63, "refractive_index_at_589_nm": 2.64, "refractive_index_at_589_nm_by_polarisation": {"at 23° from c": 2.11, "at 42° from a": 2.75, "nearly perpendicular to the ac plane": 3.07}, "birefringence_at_long_wavelengths": 0.678, "birefringence_at_589_nm": 0.962, "abbe_number": null, "onset_of_direct_absorption_at_1_per_μm_eV": 0.88, "onset_above_band_gap_eV": 0.08, "onset_of_direct_absorption_at_10_per_μm_eV": 1.4, "direct_absorption_at_589_nm_per_μm": 19, "efficiency_of_an_ideal_solar_cell_0.5_μm_thick_by_direct_absorption_percent": 23.2}, "structure": {"cell": {"a": 6.641, "b": 7.668, "c": 7.06, "alpha": 93.5, "beta": 109.57, "gamma": 113.93}, "sites": [["Cs", "2i", 0.2293, 0.3807, 0.1747], ["Cr", "2i", 0.2255, 0.9273, 0.5138], ["Se", "2i", 0.1924, 0.6302, 0.6143], ["Se", "2i", 0.2064, 0.1859, 0.692], ["Se", "2i", 0.3472, 0.9576, 0.2381]], "relaxed_in": "r²SCAN+rVV10", "starting_structure": "a calculated one from the Open Quantum Materials Database"}, "ground_state": {"method": "r²SCAN+rVV10", "program": "dft", "energy_above_hull_meV_per_atom": 92, "magnetic_order": "antiferromagnetic"}, "notes_on_the_results": {"notes": ["Every transition is moved up by 0.43 eV, which makes the least direct gap 0.88 eV, as in HSE06. The band gap in HSE06 is 0.80 eV, and without phonons nothing is absorbed between the two.", "The transition across r²SCAN+rVV10's least direct gap is weak: its Kane energy 2|p|²/m is 0.04 eV, as a mean over polarisations. The first transition at that point whose mean Kane energy is 1 eV or more lies 2.19 eV higher.", "Some polarisation reaches 1 per μm at 0.88 eV, and at 1.32 eV all of them do, a spread of 0.44 eV. The first polarisation lies at 6° from a and the last at 51° from c, 71° apart. In between, the strongest absorption falls back to 1.5 per μm, at 1.02 eV.", "Up to 8 eV, the mean ε₂, smoothed by 0.1 eV, has peaks of 6.3 at 1.9 eV, 8.9 at 3.1 eV, 6.0 at 4.1 eV and 4.5 at 6.1 eV.", "Light of 589 nm lies above the direct gap, so the index there is the real part of a complex one, which we haven't tested and which can change fast with the wavelength. The mean index doesn't rise from 656 nm to 486, where it is 3.15 and 2.78, so it has no Abbe number.", "Sunlight (AM1.5G) offers 54.3 mA/cm² above the band gap of 0.80 eV, of which a film 500 nm thick on a mirror, with no reflection at its front, absorbs 48.8 by direct transitions. With only the radiative loss of a perfect absorber with that gap, a film's efficiency would be 23.2%."]}, "run_times": {"this_property": ["HSE06 single point with band energies (20 atoms, 18 k-points, bands at 7 k-points, spin-polarised): 1.9 min on 32 vCPUs (Intel Xeon).", "PBEsol+U single point, 5 runs (20 atoms, 6 k-points, spin-polarised): 13 to 29 s each on 4 vCPUs (Intel Xeon), summing to 87 s.", "PBEsol+U search for the lowest filling of the orbitals (20 atoms, 6 k-points, spin-polarised, light settings): 33 s on 4 vCPUs (Intel Xeon).", "HSE06 single point (20 atoms, 18 k-points, spin-polarised): 55 s on 32 vCPUs (Intel Xeon).", "r²SCAN+rVV10 single point with independent-particle optics (20 atoms, 168 k-points, 268 bands, k·p interpolation between the k-points, spin-polarised): 8.3 min on 16 vCPUs (Intel Xeon).", "r²SCAN+rVV10 single point with independent-particle optics (20 atoms, 168 k-points, 1 k-point for the optics, 46 empty bands, spin-polarised): 3.9 min on 16 vCPUs (Intel Xeon).", "Together these used 4.9 vCPU-hours."]}}